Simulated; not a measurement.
{"material": "Two layers of MoSe₂, parallel, under a vertical pressure of 4 GPa", "series": ["Two layers of MoSe₂, parallel: the vertical pressure changes"], "method": "Plane-wave PAW DFT in VASP, with static nuclei and a dipole correction, for a free-standing stack. It's relaxed in r²SCAN+rVV10 at 380 eV and 12×12 k-points, and again in each of rev-vdW-DF2, optB86b-vdW and LDA, on that method's own lattice. The lattice is the lone layer's. HSE06-D3(BJ) gives single points on the r²SCAN+rVV10 structures, at 350 eV and 9×9 k-points. Levels are generalised Kohn–Sham ones, on the mesh and the lines of symmetry, or for HSE06 on its mesh and at the main method's edges and valleys. Spin–orbit coupling is left out unless it's named, and starts with spin were tried in r²SCAN+rVV10. Each layer's type of structure is assumed, and it may never have been made in that form. The whole upper layer is shifted along the cell's long diagonal, and at each shift only its mean place in the plane is held. Each stacking keeps its symmetry, which in the hollows is threefold. Barriers and stresses are read from a Fourier series through those energies and slopes. The pressure is a constant force on the outermost atoms, whose work the energies include. Real bilayers switch by moving their walls, so the barrier gives no coercive field. The FFT grids are set by hand, so that compared runs share them, and VASP warns wherever one is under its accurate size.", "definitions": "In the eclipsed stacking the facing anions lie over each other, and the hollow ones are a third and two thirds of the cell's long diagonal from it. A stacking's letters are its planes' sites from the bottom, with capitals for the anions and a space between layers. Two layers are parallel if the sites run the same way from the first plane of each to its second. The binding energy is against the layers alone on the same lattice, per area of one interface, and a spacing is between the facing planes of atoms. The potential's step is the electrostatic potential in the vacuum above less that below, and so is positive where the dipole points up. An electron's vacuum level is that much higher below than above. The polarisation is the dipole per area, which is ε₀ times the step. The moved electrons are those that cross the middle of a gap as the layers are put together.", "known_errors": ["Against measurements, r²SCAN+rVV10's mean absolute error, as a share of their mean, is 16% for the steps of BN's and four dichalcogenides' parallel stacks of 2 to 6 layers (chiefly Wang et al., arXiv:2108.07659, and Cao et al., arXiv:2407.20303; 14 values, mostly too low; 18% in changes between like cases, with 13 of 16 the right way; mark met); 2.8% for a BN bilayer's steps up to 1.7 GPa (arXiv:2609.30491; 5 values, mostly too high; 13% in changes between like cases, with 10 of 10 the right way; mark met); 6% for the splittings at K between the layers of WSe₂ (2 values; 36% in changes between like cases, with 1 of 1 the right way; mark met); 7% for bilayers' shear modes (10 values, mostly too low; 29% in changes between like cases, with 4 of 4 the right way; mark met); 6% for their breathing modes (7 values, mostly too low; 48% in changes between like cases, with 5 of 5 the right way; mark met); 51% for a shear wall's width in WS₂ (Weston et al., arXiv:1911.12664, who don't define it; 1 value, too high; mark missed); 0.3% for hexagonal layers' lattice constants, against their bulk crystals' (11 values, mostly too high; 2.2% in changes between like cases, with 53 of 53 the right way; mark met); 1.6% for the distances between layers' middles, against their bulk crystals' (13 values, mostly too high; 3.4% in changes between like cases, with 67 of 67 the right way; mark met). The marks are our own, and were set beforehand.", "Barriers and binding energies weren't checked against measurements. In an early sample of these bilayers, the bridge's energy differs from the RPA's by 6% (40 cases, and 30% at worst) in r²SCAN+rVV10, and by 77% (40 cases, mostly above, and 124% at worst) in HSE06-D3(BJ). Neither the RPA nor HSE06-D3(BJ) has its own spacings, on which that energy depends steeply.", "The LDA has no long-range dispersion. Its binding energies in an early sample of bilayers differ from r²SCAN+rVV10's by 34% (144 cases, mostly below, and 50% at worst).", "In an early sample, Quantum ESPRESSO differs from VASP by 7% (47 cases, mostly below, and at worst −9.9 against +1.9 mV) in the step, and 11% (56 cases, mostly below, and 18% at worst) in the bridge's energy. Each such percentage is the sum of the differences' sizes over the sum of the values'. A later case can differ by more than the sample's worst.", "A Janus layer's own step differs between the codes through Quantum ESPRESSO's potentials, which were made for PBE. In one MoSSe layer its step is 11% under VASP's with PseudoDojo's and 5% over with SG15's, while harder potentials move VASP's by under 2%.", "Band edges and gaps weren't checked against measurements. These methods' gaps, HSE06's included, are usually under a free layer's quasiparticle gap."], "layers_from_the_bottom": [{"layer": "MoSe₂", "structure": "trigonal prismatic (H)", "r²SCAN+rVV10": {"own_lattice_constant_A": 3.302, "strain_percent": 0.0, "size_of_its_own_step_V": 0.0}}], "symmetry": "The two hollow stackings are each other's mirror images, with the same energy and opposite dipoles. So only the first is listed, and the bridge and the eclipsed stacking have no vertical dipole.", "lattice_constant_A": {"r²SCAN+rVV10": 3.302, "rev-vdW-DF2": 3.294, "optB86b-vdW": 3.291, "LDA": 3.244}, "stackings": {"first hollow": {"sites": "AbA BcB", "spacing_A": {"r²SCAN+rVV10": 2.894, "rev-vdW-DF2": 2.817, "optB86b-vdW": 2.824, "LDA": 2.732}, "potential's_step_mV": {"r²SCAN+rVV10": -94.2, "rev-vdW-DF2": -97.8, "optB86b-vdW": -95.9, "LDA": -114.6, "HSE06-D3(BJ)": -94.1}, "upward_force_left_on_the_upper_layer_eV_per_A_per_cell": {"HSE06-D3(BJ)": -0.229}, "electrons_moved_up_1e12_per_cm2": {"r²SCAN+rVV10": [3.32]}, "rise_of_the_mean_potential_at_the_atoms_between_the_layers_mV": {"r²SCAN+rVV10": -89.8, "rev-vdW-DF2": -92.7, "rev-vdW-DF2 with spin–orbit coupling": -92.5, "optB86b-vdW": -90.9, "LDA": -107.8, "HSE06": -90.5}, "shear_mode_of_rigid_layers_per_cm": {"r²SCAN+rVV10": 26.0, "rev-vdW-DF2": 27.8, "optB86b-vdW": 27.6, "LDA": 30.3}, "breathing_mode_of_rigid_layers_per_cm": {"r²SCAN+rVV10": 46.3, "rev-vdW-DF2": 47.7, "optB86b-vdW": 47.4, "LDA": 49.6}, "gap_eV": {"r²SCAN+rVV10": 0.99, "rev-vdW-DF2": 0.869, "rev-vdW-DF2 with spin–orbit coupling": 0.852, "optB86b-vdW": 0.889, "LDA": 0.768, "HSE06": 1.355}, "valence_and_conduction_edges_against_the_vacuum_above_eV": {"r²SCAN+rVV10": [-5.126, -4.136], "rev-vdW-DF2": [-5.097, -4.228], "rev-vdW-DF2 with spin–orbit coupling": [-5.086, -4.234], "optB86b-vdW": [-5.059, -4.17], "LDA": [-5.024, -4.256], "HSE06": [-5.305, -3.95]}, "their_places": {"r²SCAN+rVV10": ["Γ, with 46% and 54% on the layers from the bottom", "K, with 100% and 0% on the layers from the bottom"], "rev-vdW-DF2 with spin–orbit coupling": ["Γ, with 46% and 54% on the layers from the bottom", "0.56 of the way from Γ to K, with 63% and 37% on the layers from the bottom"], "HSE06": ["Γ, with 46% and 54% on the layers from the bottom", "K, with 100% and 0% on the layers from the bottom"]}, "splitting_of_the_top_two_filled_levels_at_K_meV": {"r²SCAN+rVV10": 106.0, "rev-vdW-DF2": 112.0, "rev-vdW-DF2 with spin–orbit coupling": 114.0, "optB86b-vdW": 110.0, "LDA": 135.0, "HSE06": 108.0}}, "bridge": {"sites": "midway between the hollows", "energy_over_the_first_hollow_meV_per_cell": {"r²SCAN+rVV10": 38.86, "LDA": 49.71, "HSE06-D3(BJ)": 57.42}, "spacing_A": {"r²SCAN+rVV10": 2.991, "LDA": 2.85}, "upward_force_left_on_the_upper_layer_eV_per_A_per_cell": {"HSE06-D3(BJ)": -0.207}}, "eclipsed": {"sites": "AbA AbA", "energy_over_the_first_hollow_meV_per_cell": {"r²SCAN+rVV10": 207.85, "rev-vdW-DF2": 217.95, "optB86b-vdW": 214.71, "LDA": 229.14, "HSE06-D3(BJ)": 289.54}, "spacing_A": {"r²SCAN+rVV10": 3.462, "rev-vdW-DF2": 3.41, "optB86b-vdW": 3.413, "LDA": 3.381}, "upward_force_left_on_the_upper_layer_eV_per_A_per_cell": {"HSE06-D3(BJ)": -0.156}}}, "sliding_between_the_hollows": {"change_in_the_step_from_the_first_to_the_second_mV": {"r²SCAN+rVV10": 188.4, "rev-vdW-DF2": 195.5, "optB86b-vdW": 191.9, "LDA": 229.1, "HSE06-D3(BJ)": 188.2}, "half_the_change_in_polarisation_pC_per_m": {"r²SCAN+rVV10": 0.834, "rev-vdW-DF2": 0.866, "optB86b-vdW": 0.849, "LDA": 1.014, "HSE06-D3(BJ)": 0.833}, "methods_agree_on_that_change's_sign": "yes", "barrier_from_the_lower_hollow_meV_per_cell": {"r²SCAN+rVV10": 38.86, "LDA": 49.71}, "barrier_from_the_lower_hollow_meV_per_A2": {"r²SCAN+rVV10": 4.115, "LDA": 5.454}, "largest_shear_stress_out_of_the_lower_hollow_MPa": {"r²SCAN+rVV10": 1080.0, "rev-vdW-DF2": 1223.0, "optB86b-vdW": 1206.0, "LDA": 1467.0}}, "lone_wall_between_opposite_domains": {"model": "These are worked out from each method's sliding curve and the layer's stiffness, by the continuum Frenkel–Kontorova model of two flat sheets that share the strain, and not from a cell with a wall in it. A shear wall runs along the slip, and a tensile one across it. The width is the slip over its steepest gradient.", "layer's_C11_and_C12_N_per_m": {"r²SCAN+rVV10": [121.0, 28.0], "rev-vdW-DF2": [115.6, 25.0], "optB86b-vdW": [116.4, 25.3], "LDA": [124.4, 26.0]}, "shear_wall's_energy_eV_per_nm": {"r²SCAN+rVV10": 1.381, "rev-vdW-DF2": 1.445, "optB86b-vdW": 1.438, "LDA": 1.614}, "shear_wall's_width_nm": {"r²SCAN+rVV10": 2.53, "rev-vdW-DF2": 2.35, "optB86b-vdW": 2.37, "LDA": 2.22}, "tensile_wall's_energy_eV_per_nm": {"r²SCAN+rVV10": 2.228, "rev-vdW-DF2": 2.309, "optB86b-vdW": 2.298, "LDA": 2.567}, "tensile_wall's_width_nm": {"r²SCAN+rVV10": 4.08, "rev-vdW-DF2": 3.75, "optB86b-vdW": 3.79, "LDA": 3.53}}, "r²SCAN+rVV10_along_the_long_diagonal": {"shift_from_the_eclipsed_stacking_A": [0.0, 0.953, 1.907, 2.383, 2.86], "energy_meV_per_cell": [207.85, 123.34, 0.0, 21.69, 38.86], "spacing_A": [3.462, 3.214, 2.894, 2.948, 2.991], "potential's_step_mV": [0.0, -18.7, -94.2, -62.3, 0.0]}, "r²SCAN+rVV10_structure_in_the_first_hollow": {"cell_A": [[2.8598, -1.6511, 0.0], [2.8598, 1.6511, 0.0], [0.0, 0.0, 24.0]], "fractional_positions": {"Se": "0.0000 0.0000 0.3024; 0.0000 0.0000 0.4397; 0.3333 0.3333 0.5603; 0.3333 0.3333 0.6976", "Mo": "0.3333 0.3333 0.3710; 0.6667 0.6667 0.6290"}}, "run_times": ["r²SCAN+rVV10 relaxation in VASP, 5 runs (3 to 6 atoms): 43 to 374 s each on 8 vCPUs (AMD EPYC, Intel Xeon).", "r²SCAN+rVV10 relaxation in VASP, 6 runs (3 to 6 atoms): 89 to 545 s each on 16 vCPUs (AMD EPYC).", "r²SCAN+rVV10 single point and bands in VASP (6 atoms): 221 s on 16 vCPUs (Intel Xeon).", "r²SCAN+rVV10 single points in VASP (6 atoms): 454 s on 8 vCPUs (AMD EPYC).", "rev-vdW-DF2 relaxation in VASP, 9 runs (3 to 6 atoms): 32 to 443 s each on 8 vCPUs (AMD EPYC, Intel Xeon).", "rev-vdW-DF2 single point and bands in VASP (6 atoms): 112 s on 8 vCPUs (AMD EPYC).", "rev-vdW-DF2 single point and bands with spin–orbit coupling in VASP (6 atoms): 274 s on 16 vCPUs (AMD EPYC).", "rev-vdW-DF2 single points in VASP (6 atoms): 192 s on 8 vCPUs (AMD EPYC).", "optB86b-vdW relaxation in VASP, 9 runs (3 to 6 atoms): 19 to 498 s each on 8 vCPUs (AMD EPYC).", "optB86b-vdW single point and bands in VASP (6 atoms): 50 s on 8 vCPUs (AMD EPYC).", "optB86b-vdW single points in VASP (6 atoms): 246 s on 8 vCPUs (AMD EPYC).", "LDA relaxation in VASP, 9 runs (3 to 6 atoms): 19 to 374 s each on 8 vCPUs (AMD EPYC).", "LDA single point and bands in VASP (6 atoms): 95 s on 8 vCPUs (AMD EPYC).", "LDA single points in VASP (6 atoms): 113 s on 8 vCPUs (Intel Xeon).", "HSE06-D3(BJ) single point in VASP, 3 runs (6 atoms): 491 to 1,054 s each on 32 vCPUs (AMD EPYC, Intel Xeon).", "r²SCAN+rVV10 single points with spin in VASP (6 atoms): 343 s on 8 vCPUs (AMD EPYC).", "r²SCAN+rVV10 single points of the layers, together and alone, in VASP (6 atoms): 172 s on 8 vCPUs (AMD EPYC)."]}